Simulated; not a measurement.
{"formula": "Li3MnPtO6", "space_group": "C2", "property": "magnetocrystalline anisotropy and orbital moments", "method": {"name": "r²SCAN with spin–orbit coupling, by second variation with a local stand-in for r²SCAN's exchange–correlation kernel in the spins' response", "program": "dft", "known_error": "Our tests hardly cover such a crystal, and so don't give its error."}, "notes": ["Orbital moments are means over a site's atoms, within atomic spheres, in second variation, and positive where parallel to the atom's spin.", "With 4d and 5d ions we have set three insulators against measurements, whose sizes are uncertain by a factor of two or three. For SrRu₂O₆ and NaOsO₃ r²SCAN gave the measured easy axis, but a smaller size, by up to about five times, or fifteen with canting left out. For (NH₄)₂ReF₆, with rubidium standing in for its ammonium, it gave about twice the size that a powder's susceptibility suggests, and the other sign.", "The finest k-mesh has 600 points, with 122 empty bands and a smearing of 0.05 eV.", "The anisotropy is for 0 K, and includes the dipolar energy. We haven't tested the orbital moments against measurements.", "An element's sites are numbered as they come in the structure.", "The remaining notes are on the crystal's structure and ground state.", "With spin–orbit coupling a gap in r²SCAN is usually too narrow, so it needn't be nearer the real one than the gap without.", "r²SCAN can choose the wrong magnetic order, or give one to a crystal that really has none."], "caution": "Some of these results are doubtful; see the notes after them.", "values": {"anisotropy_constant_MJ_per_m3": 19.5, "anisotropy_energy_meV_per_magnetic_atom": 13, "easy_axis": "[−0.83 0 1]", "hard_axis": "b", "direction_is_clear_of_the_known_error": null, "orbital_moments_μB": {"spins along [−0.83 0 1]": {"Mn": -0.027, "Pt": 0.217, "O1": 0.001, "O2": 0.001, "O3": 0.04}, "spins along [1 0 0.89]": {"Mn": -0.024, "Pt": 0.006, "O1": 0.006, "O2": 0.005, "O3": 0.008}}}, "structure": {"cell": {"a": 5.032, "b": 8.742, "c": 5.112, "beta": 109.42}, "sites": [["Li", "2a", 0, 0, 0], ["Li", "2a", 0, 0.3247, 0], ["Li", "2b", 0, 0.8357, 0.5], ["Mn", "2b", 0, 0.1824, 0.5], ["Pt", "2b", 0, 0.5149, 0.5], ["O", "4c", 0.2162, 0.3441, 0.7267], ["O", "4c", 0.2317, 0.1746, 0.2784], ["O", "4c", 0.2344, 0.0233, 0.7086]], "relaxed_in": "r²SCAN", "starting_structure": "a calculated one from the Open Quantum Materials Database"}, "ground_state": {"method": "r²SCAN", "program": "dft", "energy_above_hull_meV_per_atom": 82, "magnetic_order": "antiferromagnetic"}, "notes_on_the_results": {"notes": ["In the calculated order, spins are opposed in 2/3 of the Mn–Mn pairs at 5.04 Å and in all at 5.11 Å. The real crystal's pattern can be another.", "These values may be far off, even in sign, since it is an insulator whose Pt has 3 of one spin's d orbitals, and 3 of the other's, over 80% full.", "Spin–orbit coupling is added to the collinear state by second variation. In r²SCAN the spin moments within atomic spheres are Mn ±2.45, Pt ±0.26, O1 ±0.05, O2 ±0.04, O3 ±0.21 μB. Without spin–orbit coupling, and on a rough k-mesh, the gap is about 0.2 eV.", "The easiest direction comes out as [−0.83 0 1]. Spins along [1 0 0.89] cost 12.93 meV per magnetic atom more, and along b, the hardest, 15.18. The barrier between the first two is K = 19.54 MJ/m³, to within about 0.56 from the k-points and their smearing.", "In meV per magnetic atom, the energy along [1 0 0.89] less that along [−0.83 0 1] is made of +12.93 from spin–orbit coupling in second variation and +0.00 from the dipolar fields of every atom's moment, an anion's too (without a sample's shape). Half the change in each element's spin–orbit energy is Li +0.00, Mn −0.33, Pt +25.51, O +0.21. That splits what two elements cause together equally between them, and would add up to the first part if second order were exact. Here the shares add up to +25.38, which is far from it, so they are at best a rough guide to which element causes the anisotropy.", "The DFT code's own check of how the spins respond is poor here, so second variation may be far off a self-consistent result.", "The remaining notes are on the crystal's structure and ground state.", "Without a U, the gap in r²SCAN of a compound with moments on an open d shell can be several times too narrow."]}, "run_times": {"this_property": ["r²SCAN single point with force-theorem magnetic anisotropy, 2 runs (22 atoms, 75 k-points, spin-polarised): 49 s and 2.4 min (600-point k-mesh for the non-self-consistent bands) on 16 vCPUs.", "pymatgen, Ewald sums of magnetic dipoles: 2 s on 4 vCPUs (AMD EPYC).", "Together these used 52 vCPU-minutes."]}}